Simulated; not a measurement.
{"formula": "K2SnI2Cl2", "space_group": "C2/m", "property": "effective masses", "method": {"name": "r²SCAN+rVV10 without spin–orbit coupling or phonons, as the bare bands' conductivity masses, averaged over each edge's carriers at 300 K", "program": "The DFT code and BoltzTraP2 26.3.1", "known_error": "In our tests against HSE06 with spin–orbit coupling, r²SCAN's mean masses were 8% off for the electrons of 12 semiconductors and 13% off for the holes of nine, which were mostly too light."}, "notes": ["A carrier's mass is the harmonic mean over directions.", "The distance to the next band is the least at one k-point, among the states within 0.1 eV of the edge.", "Spin–orbit coupling on its heavy atoms can change the masses markedly.", "Coordinates of k are in the reciprocal axes of the conventional cell.", "The remaining notes are on the crystal's structure and ground state.", "The gap of a halide in r²SCAN+rVV10 is typically 25 to 35% too narrow, by our tests."], "structure": {"cell": {"a": 15.892, "b": 4.513, "c": 8.426, "beta": 120.88}, "sites": [["K", "4i", 0.1596, 0, 0.6033], ["Sn", "2a", 0, 0, 0], ["I", "4i", 0.4623, 0, 0.229], ["Cl", "4i", 0.1951, 0, 0.2734]], "relaxed_in": "r²SCAN+rVV10", "starting_structure": "a calculated one from the Alexandria database"}, "values": {"electron_mass_mₑ": 0.59, "electron_masses_by_direction_mₑ": {"along b": 0.25, "at 2° from c": 1.1, "at 2° from the normal to the bc plane": 5.8}, "electron_density_of_states_mass_mₑ": 1.0, "effective_density_of_conduction_states_at_300_K_per_cm3": 2.6e+19, "conduction_bottom_at": "zone-boundary point k = (0, 0, 0.5)", "distance_to_the_next_conduction_band_eV": 0.73, "hole_mass_mₑ": 1.0, "hole_masses_by_direction_mₑ": {"at 5° from c": 0.64, "along b": 0.9, "at 5° from the normal to the bc plane": 4.8}, "hole_density_of_states_mass_mₑ": 2.0, "effective_density_of_valence_states_at_300_K_per_cm3": 7.2e+19, "valence_top_at": "near k = (0.97, 0.13, −0.52)", "distance_to_the_next_valence_band_eV": 1.3}, "ground_state": {"method": "r²SCAN+rVV10", "program": "dft", "energy_above_hull_meV_per_atom": 45, "magnetic_order": "none"}, "run_times": {"this_property": ["r²SCAN+rVV10 single point with band energies, 2 runs (7 atoms, 45 k-points): 8 s (bands at 1 k-point) and 15 s (bands at 55 k-points) on 4 vCPUs (Intel Xeon).", "r²SCAN+rVV10 single point with band energies, 5 runs (7 atoms, 45 k-points): from 6 s (bands at 200 k-points) to 13 s (bands at 320 k-points) on 16 vCPUs, summing to 46 s.", "BoltzTraP2, band interpolation and Boltzmann transport (7 atoms, 2 bands, 749 irreducible k-points): 21 s on 4 vCPUs (AMD EPYC).", "Together these used 15 vCPU-minutes."]}}